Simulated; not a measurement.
{"formula": "La8AsP3Te4", "space_group": "R-3m", "property": "plasma frequency and Fermi velocity", "method": {"name": "r²SCAN+rVV10", "program": "The DFT code and BoltzTraP2 26.3.1", "known_error": "In our tests on 28 metals, its plasma frequencies missed the measured ones by 13% in the median and were mostly too high, most of all in the magnets Fe and FeSn, at 1.7 and 2.6 times the measured."}, "notes": ["BoltzTraP2 interpolated the bands from 7106 irreducible k-points. The sums over the Fermi surface are at 300 K, without spin–orbit coupling. The plasma frequency is Drude's, unscreened. All electrons are taken to have one mean free path λ, which isn't calculated. Correlations that make electrons heavier are left out."], "values": {"plasma_frequency_eV": 3.29, "rms_fermi_velocity_1e5_m_per_s": 5.34, "resistivity_times_mean_free_path_1e-16_ohm_m2": 25.4, "lowest_plasma_frequency_eV": 2.62, "highest_plasma_frequency_eV": 3.57, "resistivity_times_mean_free_path_along_best_axis_1e-16_ohm_m2": 21.7, "resistivity_times_mean_free_path_along_worst_axis_1e-16_ohm_m2": 38.6}, "structure": {"cell": {"a": 8.748, "c": 22.27}, "sites": [["La", "6c", 0, 0, 0.261], ["La", "18h", 0.1647, 0.8353, 0.5936], ["As", "3a", 0, 0, 0], ["P", "9e", 0.5, 0, 0], ["Te", "3b", 0, 0, 0.5], ["Te", "9d", 0.5, 0, 0.5]], "relaxed_in": "r²SCAN+rVV10", "starting_structure": "a calculated one from the Alexandria database"}, "ground_state": {"method": "r²SCAN+rVV10", "program": "dft", "energy_above_hull_meV_per_atom": 1, "magnetic_order": "none"}, "notes_on_the_results": {"notes": ["The plasma frequency is 3.57 eV in the ab plane and 2.62 along c, with a root mean square of 3.29. On their own k-mesh, these sums have 0.45 states per eV and atom at the Fermi level.", "The resistivity times λ is 21.7 × 10⁻¹⁶ Ω m² in the ab plane and 38.6 along c, with a harmonic mean of 25.4."]}, "run_times": {"this_property": ["r²SCAN+rVV10 single point with band energies, 19 runs (16 atoms, 98 k-points): from 14 s (bands at 28 k-points) to 2.8 min (bands at 1,248 k-points) on 16 vCPUs (AMD EPYC), summing to 32 min.", "BoltzTraP2, band interpolation and Boltzmann transport, 6 runs (16 atoms, 5 bands): from 2 s (28 irreducible k-points) to 46 s (2,496 irreducible k-points) on 4 vCPUs (AMD EPYC), summing to 63 s.", "BoltzTraP2, band interpolation and Boltzmann transport (16 atoms, 5 bands, 7,106 irreducible k-points): 4.7 min on 32 vCPUs (AMD EPYC).", "Together these used 11 vCPU-hours."]}}